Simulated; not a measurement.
{"formula": "MgZrRh2", "space_group": "P4/mmm", "property": "optical response and colour of a metal", "method": {"name": "r²SCAN", "program": "dft", "known_error": "In our tests on 21 metals, its reflectance near 633 nm missed the measured one by 4 percentage points in the median, but by 19 to 28 in copper, TiN and AuAl₂, and in an earlier test by 38 in VN."}, "notes": ["The spectrum is that of independent particles, without local fields or spin–orbit coupling. The free electrons' damping isn't calculated, but taken as 0.1 eV. The transitions between bands are smeared by 0.1 eV, and their lifetimes, which would smooth peaks and dips, are left out.", "A reflectance is a flat surface's at normal incidence, and the colour is that of its mirror reflection in daylight. They and ε are means over polarisations. The film is free-standing and has that mean ε, and the sunlight is AM1.5G. The sphere is far smaller than the wavelength, and a value for a range is a mean over photon energy. The dip is the lowest clear local minimum from 390 to 750 nm, and its place is only rough.", "The lowest plasmon is taken as the first energy at which ε₁ rises through zero with an ε₂ under 2, or under 5 if that zero is sharp. The strongest peak of energy loss can lie far higher. Over 8 eV ε₁ often grazes zero, so the plasmon can be many eV wide, and another zero could have counted. Its energy hasn't been tested against measurement."], "values": {"unscreened_plasma_energy_of_free_electrons_eV": 3.26, "least_unscreened_plasma_energy_over_polarisations_eV": 3.13, "polarisation_of_plasmon_and_onset": "none, as they are those of the mean ε", "lowest_plasmon_eV": 14.19, "interband_onset_eV": null, "reflectance_percent": {"450 nm": 50, "550 nm": 51, "633 nm": 53, "650 nm": 55}, "permittivity_at_633_nm": {"ε1": 0.52, "ε2": 20}, "dip_in_reflectance": {"wavelength_nm": 390, "reflectance_percent": 44}, "interband_ε2": {"0.5 eV": 16, "0.75 eV": 37, "1 eV": 57, "1.25 eV": 47, "1.5 eV": 30, "2 eV": 20, "3 eV": 14, "5 eV": 11}, "colour_CIELAB": {"L*": 77, "a*": -1, "b*": 1, "C*": 2}, "sunlight_absorbed_by_an_opaque_piece_percent": 43, "daylight_through_a_10_nm_film_percent": 23, "width_of_hyperbolic_range_eV": 0.0, "absorption_of_a_small_sphere_in_water_um2_per_um3": {"400 to 700 nm": 14, "700 to 1350 nm": 4.0}, "mean_interband_ε2_from_800_to_2500_nm": 41}, "structure": {"cell": {"a": 4.412, "c": 3.307}, "sites": [["Mg", "1a", 0, 0, 0], ["Zr", "1c", 0.5, 0.5, 0], ["Rh", "2e", 0, 0.5, 0.5]], "relaxed_in": "r²SCAN", "starting_structure": "a calculated one from the Open Quantum Materials Database"}, "ground_state": {"method": "r²SCAN", "program": "dft", "energy_above_hull_meV_per_atom": 21, "magnetic_order": "none"}, "notes_on_the_results": {"notes": ["The free electrons' plasma energy is 3.26 eV (3.3 across c and 3.1 along c). The mean ε₁ first rises through zero at 0.42 eV, but with an ε₂ of 24 that is too damped to count as a plasmon. The lowest zero that is sharp, or has little loss, is the plasmon at 14.19 eV.", "Up to 8 eV, the mean ε₂ of the transitions between bands has local peaks of 58 at 1.1 eV and 19 at 3.8 eV. It is already over 1 at 0.3 eV, the lowest energy that is looked at, so no onset is given. A clear window, in which it stays under 1 just above the plasmon, is looked for only where the plasmon lies under 5 eV.", "At 633 nm, by axis, ε is −1.3 + 22i across c and 4.2 + 18i along c. Depending on the polarisation, it reflects 56% across c and 48% along c, a contrast of 8 points.", "The absorption of a small sphere of it in water has no strong, clear peak between 0.5 and 5 eV, but rises to 45 μm² per μm³ by 5 eV. The sphere's plasmon needs ε₁ near −3.5 and a small ε₂.", "From 1.52 eV to 2.11 eV, ε₁ is negative for one polarisation and positive for another, and that is the widest of several such stretches. But to count as hyperbolic it has to be larger in size than ε₂ in both, and no such range is 0.05 eV wide. Within that stretch it comes nearest at 1.64 eV, where ε is −3.3 + 28i across c and 2.8 + 23i along c.", "The remaining notes are on the crystal's structure and ground state.", "The crystal lies 21 meV per atom above another structure of this formula, one from the Materials Project in space group Fm-3m."]}, "run_times": {"this_property": ["r²SCAN single point with independent-particle optics (4 atoms, 882 k-points, 441-point k-mesh for the optics, 66 bands, k·p interpolation between the k-points): 44 s on 4 vCPUs (Intel Xeon)."]}}